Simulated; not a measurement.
{"formula": "K2ScCrS4", "space_group": "P2/m", "property": "electric field gradients and quadrupole couplings", "method": {"name": "r²SCAN", "program": "dft", "known_error": "In our tests on 74 crystals, none a known magnet or with a U, 83 quadrupole couplings lay typically 10% from the measured ones, but small ones can be far off, and in four salts with nearly degenerate d orbitals Fe's Mössbauer splittings were mostly 1.6 to 3 times too large."}, "notes": ["The gradients are for atoms at rest. Vzz is the tensor's principal value of largest size. A coupling is the size of eQVzz/h, for the isotope's tabulated quadrupole moment Q (Stone, IAEA, INDC(NDS)-0833, 2021). A site's number counts its element's sites in the structure's order.", "The gradients are those of the magnetic state, whose order, uneven filling of the orbitals or slight distortion can give a site a gradient or an asymmetry that the structure's symmetry forbids. Where it makes a site's atoms differ, the largest is given. An NQR line leaves out the hyperfine field of that order, which would split it.", "The remaining notes are on the crystal's structure and ground state.", "r²SCAN can choose the wrong magnetic order, or give one to a crystal that really has none."], "caution": "The crystal's structure or ground state is in some doubt; see the notes after the results.", "values": {"sites": {"K1": {"Vzz_1e21_V_per_m2": -2.78, "asymmetry": 0.13, "isotope": "39K", "quadrupole_coupling_size_MHz": 4.05, "highest_NQR_line_MHz": 2.03}, "K2": {"Vzz_1e21_V_per_m2": -3.52, "asymmetry": 0.19, "isotope": "39K", "quadrupole_coupling_size_MHz": 5.14, "highest_NQR_line_MHz": 2.58}, "Sc": {"Vzz_1e21_V_per_m2": 1.06, "asymmetry": 0.64, "Vzz_axis": "along c", "isotope": "45Sc", "quadrupole_coupling_size_MHz": 5.64, "highest_NQR_line_MHz": 1.16}, "Cr": {"Vzz_1e21_V_per_m2": 0.7, "asymmetry": 0.33, "isotope": "53Cr", "quadrupole_coupling_size_MHz": 2.53, "highest_NQR_line_MHz": 1.29}, "S1": {"Vzz_1e21_V_per_m2": 4.99, "asymmetry": 0.02, "isotope": "33S", "quadrupole_coupling_size_MHz": 8.38, "highest_NQR_line_MHz": 4.19}, "S2": {"Vzz_1e21_V_per_m2": -5.4, "asymmetry": 0.44, "isotope": "33S", "quadrupole_coupling_size_MHz": 9.06, "highest_NQR_line_MHz": 4.68}}}, "structure": {"cell": {"a": 6.451, "b": 3.739, "c": 7.528, "beta": 106.79}, "sites": [["K", "1a", 0, 0, 0], ["K", "1e", 0.5, 0.5, 0], ["Sc", "1f", 0, 0.5, 0.5], ["Cr", "1g", 0.5, 0, 0.5], ["S", "2m", 0.2418, 0, 0.6901], ["S", "2n", 0.2848, 0.5, 0.3172]], "relaxed_in": "r²SCAN", "starting_structure": "a calculated one from the Alexandria database"}, "ground_state": {"method": "r²SCAN", "program": "dft", "energy_above_hull_meV_per_atom": 26, "magnetic_order": "antiferromagnetic"}, "notes_on_the_results": {"notes": ["The remaining notes are on the crystal's structure and ground state.", "Without a U, the gap in r²SCAN of a compound with moments on an open d shell can be several times too narrow."]}, "run_times": {"this_property": ["r²SCAN single point with electric field gradients (16 atoms, 120 k-points, spin-polarised): 32 s on 16 vCPUs (Intel Xeon)."]}}